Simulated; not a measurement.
{"material": "amorphous SiO₂/largely crystalline HfO₂ with an oxide layer of 75% Sm and 25% Ga", "family": "dipole layers between amorphous silica and largely crystalline hafnia", "design": {"dopant": "Sm", "codopant": "Ga", "share": 25}, "added_cations_1e14_per_cm2": {"Ga": 1.81, "Sm": 5.44}, "method": "Learned potentials made this structure. NEP89 quenched the two films, and PET-MAD relaxed them, and then, with every mass set to 25 u, melted the middle of the stack at 5000 K, held it at 3200 K for 4.5 ps, cooled it to 1400 K in 9 ps and then to 100 K, and relaxed it. r²SCAN in our DFT code at 500 eV (PAW, Γ point, dipole correction) then relaxed it for up to 12 steps, towards 0.12 eV/Å. Atoms tagged 0 stayed where the potentials put them, and those tagged 2 moved as one body. The undoped stacks' and crystalline oxides' values were calculated beforehand in our DFT code, with the same PAW files. A threshold shift is the vacuum step of a blank, which is the same stack with a layer of HfO₂, less this stack's. The learned potential is poor for open 4f shells, so it melted Y in place of Sm, and only the DFT relaxation tells the two apart. There Sm is trivalent, with its 4f electrons held in the core, so their levels are left out of the gap.", "check_against_measurements": "This method missed its check: for six elements, differences between mean shifts were 0.32 V off, where 0.25 was allowed and predicting no change gives 0.44. That supports a large change's direction, and not its size. The other quantities are unchecked. No measured shift was compared for Ga. No measured shift was compared for Sm.", "limits": "There is no silicon channel, gate metal or fixed charge, and the layer was put at the interface by hand. The potentials have no explicit long-range electrostatics. PET-MAD's energies favour large dipoles more than r²SCAN's do, so it probably exaggerates differences between layers. The slab's free faces can set its gap. The melt's height is fixed by an assumed volume for each oxide, which the added thickness mostly repeats.", "note": "This is one small glass. Its step scatters from glass to glass by 0.6 to 1.2 V, depending on the layer, so only the mean of many is a prediction. A state's shares are as our DFT code divides it among the atoms, and another division would give other shares.", "caution": "Some of these results are doubtful; see the notes after them.", "zero_of_the_shifts": "The blank only adds HfO₂ to HfO₂, which should shift nothing, yet its vacuum step lies 0.26 ± 0.05 V from that of the stack with no layer, for an unknown cause. So the zero of these shifts is unsure by about that much, and those from the blank were mostly more negative than the measured ones.", "threshold_shift_of_all_cells_V": {"mean": -0.354, "standard_error": 0.072, "cells": 126, "mean_from_the_stack_with_no_layer": -0.102}, "r2SCAN": {"vacuum_step_hafnia_less_silica_eV": 0.341, "slab_gap_eV": 3.581, "highest_filled_state_shares": {"O": 0.95, "Si": 0.0, "Hf": 0.05, "Sm": 0.0, "Ga": 0.0}, "lowest_empty_state_shares": {"O": 0.64, "Si": 0.14, "Hf": 0.14, "Sm": 0.07, "Ga": 0.01}, "threshold_shift_V": -1.137, "largest_force_left_eV_per_angstrom": 0.109, "dopants": {"Ga": {"effective_coordination_number": 4.43, "oxygen_bond_angstrom": 1.883, "share_of_its_oxygens_on_Si": 0.11, "share_of_its_oxygens_on_Hf": 0.89}, "Sm": {"effective_coordination_number": 5.57, "oxygen_bond_angstrom": 2.319, "share_of_its_oxygens_on_Si": 0.35, "share_of_its_oxygens_on_Hf": 0.71}}, "Si_O_Si_bridges": 45, "oxygens_on_one_Si": 7, "O_O_bonds": 0}, "structure_from_the_learned_potentials": {"cell_angstrom": [10.5, 10.5, 29.0], "elements": "O Si O O Si O O O Si O O O Si Si O O Si O O Si Si Si O O O O O O O Si Si O O Si O Si Si O Si O O O O O O O Si O O Si O Si O Si O Si O O O Si O O O Si O O Si Si O O O O O O Hf O O Hf O Hf O Hf O O Hf O O O O O O Hf O O Hf Hf O O Hf O Hf O O O O O O Hf Hf Hf O Hf O Hf Hf O Hf O O O O Hf O O O Hf Hf O O Hf O O O Hf O O Hf O O O Hf O O O O Sm Sm O O O O Sm Sm Sm O Ga Ga O O O O O Sm O", "tags": "11101001111001111000000001101101110011010000100011111010011010010000101122212222121121212211212111112211211111222112112211221221122212111222122111111111111111111111", "positions_angstrom": [[5.527, 10.219, 14.864], [0.583, 8.832, 10.861], [5.967, 6.174, 9.064], [5.727, 4.44, 7.268], [4.245, 8.107, 11.792], [9.86, 3.636, 5.868], [4.069, 10.345, 7.607], [7.628, 7.799, 10.4], [0.84, 1.998, 11.79], [6.843, 3.864, 9.619], [5.76, 8.262, 12.255], [3.89, 1.062, 5.264], [5.192, 7.603, 6.052], [6.172, 0.966, 10.932], [0.724, 5.124, 10.197], [3.132, 5.836, 9.12], [1.55, 6.215, 9.277], [2.062, 2.992, 5.617], [9.553, 6.292, 6.026], [6.739, 4.906, 8.426], [4.602, 10.347, 6.062], [10.162, 10.208, 6.494], [0.714, 2.523, 7.805], [4.682, 3.587, 5.18], [3.867, 2.398, 7.523], [1.237, 7.55, 10.111], [2.288, 1.337, 12.159], [0.279, 1.008, 5.697], [8.819, 2.156, 9.01], [8.511, 8.638, 9.314], [3.622, 2.554, 5.903], [1.559, 10.011, 10.351], [4.937, 1.102, 11.901], [7.206, 8.63, 11.736], [6.201, 0.14, 6.229], [4.479, 6.776, 8.896], [4.517, 6.837, 14.444], [0.566, 1.898, 10.22], [4.22, 1.172, 8.549], [3.215, 1.166, 9.774], [7.399, 4.626, 5.292], [4.439, 8.884, 5.354], [8.222, 4.952, 7.739], [5.248, 6.187, 5.258], [5.685, 1.15, 9.351], [1.017, 6.368, 7.734], [5.783, 4.693, 5.676], [9.318, 7.638, 8.362], [9.067, 3.827, 11.06], [10.361, 4.735, 11.5], [3.49, 9.555, 11.928], [2.818, 0.235, 11.013], [0.509, 8.751, 12.436], [8.778, 4.847, 6.193], [7.11, 10.152, 11.199], [7.301, 9.563, 6.732], [8.658, 9.953, 5.953], [10.23, 1.208, 12.6], [3.717, 7.168, 13.011], [10.303, 7.266, 7.118], [7.334, 2.087, 11.298], [10.142, 0.188, 8.048], [4.367, 7.405, 7.423], [8.044, 2.97, 10.154], [7.586, 9.566, 8.335], [0.325, 8.695, 6.464], [10.347, 1.604, 8.816], [0.586, 2.57, 6.189], [0.723, 3.556, 12.316], [6.732, 8.081, 6.33], [9.627, 9.318, 10.275], [4.267, 7.768, 10.201], [8.789, 9.439, 21.805], [5.29, 6.716, 22.004], [1.791, 8.19, 23.39], [4.47, 7.912, 15.67], [3.532, 1.795, 23.814], [0.036, 0.354, 22.284], [5.283, 4.187, 21.808], [0.037, 5.603, 22.291], [6.938, 5.6, 17.003], [5.292, 8.19, 23.395], [3.577, 5.521, 20.196], [6.077, 6.367, 14.202], [7.038, 0.352, 22.291], [3.514, 0.219, 20.151], [7.036, 1.792, 23.819], [9.003, 1.937, 18.596], [0.04, 9.486, 23.757], [1.788, 6.716, 22.002], [10.458, 5.289, 20.215], [9.174, 3.677, 19.784], [1.786, 1.466, 21.998], [5.442, 0.211, 17.694], [8.784, 2.939, 23.395], [9.67, 9.027, 19.621], [6.904, 2.824, 16.745], [0.606, 7.862, 19.451], [1.85, 4.533, 19.692], [2.944, 10.384, 15.524], [1.784, 2.938, 23.392], [7.043, 9.486, 23.768], [0.543, 2.9, 19.78], [1.473, 7.672, 16.526], [3.539, 7.046, 23.814], [6.796, 5.447, 20.037], [10.157, 9.671, 17.767], [7.075, 1.332, 18.472], [9.906, 1.112, 16.903], [5.015, 9.552, 19.424], [0.036, 1.791, 23.815], [3.538, 5.603, 22.289], [8.789, 6.716, 22.003], [1.587, 9.58, 16.819], [8.384, 4.322, 16.389], [8.787, 1.469, 22.002], [8.138, 6.267, 13.92], [1.37, 1.086, 17.714], [3.542, 9.488, 23.766], [0.041, 7.044, 23.818], [3.377, 9.11, 17.896], [5.089, 4.14, 19.649], [5.295, 9.437, 21.809], [5.288, 1.465, 22.005], [6.739, 2.906, 19.595], [8.791, 8.19, 23.392], [7.037, 5.602, 22.292], [7.654, 4.314, 14.348], [8.471, 7.618, 18.723], [3.537, 0.352, 22.288], [7.027, 4.234, 23.769], [1.794, 9.437, 21.805], [1.731, 5.424, 17.961], [5.284, 2.94, 23.394], [0.181, 0.254, 20.221], [4.607, 4.74, 17.829], [6.704, 1.186, 15.38], [8.778, 4.189, 21.811], [7.041, 7.042, 23.82], [1.784, 4.187, 21.808], [1.846, 1.327, 19.617], [0.029, 4.234, 23.765], [3.533, 4.237, 23.766], [5.414, 7.717, 18.727], [9.168, 6.148, 15.551], [3.927, 0.884, 13.846], [8.928, 2.792, 13.442], [7.979, 0.412, 16.761], [8.158, 8.246, 13.016], [0.222, 10.445, 15.412], [9.338, 4.637, 18.053], [5.366, 4.339, 15.835], [3.431, 6.735, 17.423], [10.428, 6.661, 17.753], [9.564, 2.737, 15.63], [4.483, 9.653, 16.346], [6.935, 6.634, 18.604], [7.983, 0.972, 13.94], [3.22, 2.944, 19.581], [3.75, 5.626, 15.211], [5.111, 2.39, 14.786], [6.838, 10.478, 19.948], [9.681, 9.872, 13.657], [9.654, 5.679, 12.589]]}, "structure_after_r2SCAN": {"cell_angstrom": [10.5, 10.5, 29.0], "elements": "O Si O O Si O O O Si O O O Si Si O O Si O O Si Si Si O O O O O O O Si Si O O Si O Si Si O Si O O O O O O O Si O O Si O Si O Si O Si O O O Si O O O Si O O Si Si O O O O O O Hf O O Hf O Hf O Hf O O Hf O O O O O O Hf O O Hf Hf O O Hf O Hf O O O O O O Hf Hf Hf O Hf O Hf Hf O Hf O O O O Hf O O O Hf Hf O O Hf O O O Hf O O Hf O O O Hf O O O O Sm Sm O O O O Sm Sm Sm O Ga Ga O O O O O Sm O", "tags": "11101001111001111000000001101101110011010000100011111010011010010000101122212222121121212211212111112211211111222112112211221221122212111222122111111111111111111111", "positions_angstrom": [[5.497, 10.08, 14.95], [0.683, 8.898, 10.846], [5.973, 6.179, 9.062], [5.727, 4.44, 7.268], [4.195, 8.041, 11.808], [9.86, 3.636, 5.868], [4.069, 10.345, 7.607], [7.702, 7.802, 10.388], [0.872, 1.945, 11.774], [6.805, 3.829, 9.587], [5.742, 8.06, 12.195], [3.89, 1.062, 5.264], [5.192, 7.603, 6.052], [6.13, 0.879, 10.866], [0.679, 5.243, 10.25], [3.132, 5.825, 9.117], [1.556, 6.258, 9.28], [2.062, 2.992, 5.617], [9.553, 6.292, 6.026], [6.739, 4.906, 8.426], [4.602, 10.347, 6.062], [10.162, 10.208, 6.494], [0.714, 2.523, 7.805], [4.682, 3.587, 5.18], [3.867, 2.398, 7.523], [1.32, 7.672, 9.986], [2.37, 1.447, 12.16], [0.279, 1.008, 5.697], [8.791, 2.109, 8.985], [8.567, 8.676, 9.32], [3.622, 2.554, 5.903], [1.688, 10.102, 10.515], [4.749, 0.929, 11.682], [7.176, 8.534, 11.74], [6.201, 0.14, 6.229], [4.479, 6.776, 8.896], [4.367, 6.752, 14.474], [0.542, 1.888, 10.216], [4.22, 1.172, 8.549], [3.185, 1.215, 9.724], [7.399, 4.626, 5.292], [4.439, 8.884, 5.354], [8.222, 4.952, 7.739], [5.248, 6.187, 5.258], [5.705, 1.095, 9.284], [1.017, 6.368, 7.734], [5.783, 4.693, 5.676], [9.318, 7.638, 8.362], [9.04, 3.798, 10.961], [10.296, 4.711, 11.493], [3.483, 9.486, 12.032], [3.06, 0.332, 11.091], [0.525, 8.621, 12.392], [8.778, 4.847, 6.193], [7.024, 10.075, 11.243], [7.301, 9.563, 6.732], [8.658, 9.953, 5.953], [10.322, 1.113, 12.621], [3.641, 7.099, 13.01], [10.303, 7.266, 7.118], [7.246, 2.028, 11.252], [10.142, 0.188, 8.048], [4.367, 7.405, 7.423], [7.997, 2.916, 10.124], [7.586, 9.566, 8.335], [0.325, 8.695, 6.464], [10.347, 1.604, 8.816], [0.586, 2.57, 6.189], [0.668, 3.516, 12.268], [6.732, 8.081, 6.33], [9.706, 9.375, 10.245], [4.234, 7.775, 10.188], [8.696, 9.3, 21.853], [5.196, 6.578, 22.052], [1.697, 8.052, 23.438], [4.362, 7.812, 15.706], [3.438, 1.656, 23.862], [-0.057, 0.215, 22.332], [5.19, 4.048, 21.855], [-0.057, 5.464, 22.339], [6.85, 5.503, 17.066], [5.199, 8.051, 23.442], [3.473, 5.404, 20.209], [5.93, 6.265, 14.246], [6.944, 0.214, 22.339], [3.436, 0.094, 20.207], [6.942, 1.653, 23.867], [8.906, 1.767, 18.674], [-0.054, 9.347, 23.805], [1.694, 6.577, 22.05], [10.346, 5.161, 20.242], [9.077, 3.523, 19.854], [1.693, 1.328, 22.046], [5.381, 0.032, 17.775], [8.69, 2.8, 23.443], [9.547, 8.936, 19.701], [6.832, 2.664, 16.754], [0.491, 7.781, 19.53], [1.74, 4.392, 19.757], [2.898, 10.27, 15.714], [1.691, 2.8, 23.439], [6.95, 9.347, 23.815], [0.436, 2.762, 19.85], [1.378, 7.561, 16.587], [3.446, 6.908, 23.862], [6.713, 5.283, 20.084], [10.046, 9.557, 17.82], [6.991, 1.17, 18.497], [9.854, 1.002, 16.986], [4.937, 9.408, 19.544], [-0.057, 1.653, 23.863], [3.444, 5.464, 22.337], [8.695, 6.578, 22.051], [1.51, 9.443, 16.981], [8.245, 4.19, 16.45], [8.693, 1.331, 22.05], [7.99, 6.157, 13.967], [1.293, 0.971, 17.813], [3.448, 9.35, 23.813], [-0.052, 6.905, 23.866], [3.297, 8.977, 18.014], [4.984, 3.984, 19.701], [5.202, 9.298, 21.857], [5.194, 1.327, 22.053], [6.594, 2.728, 19.604], [8.697, 8.051, 23.44], [6.944, 5.463, 22.34], [7.511, 4.216, 14.396], [8.323, 7.54, 18.815], [3.444, 0.214, 22.336], [6.934, 4.096, 23.816], [1.7, 9.299, 21.852], [1.601, 5.211, 17.998], [5.19, 2.802, 23.441], [0.087, 0.13, 20.272], [4.543, 4.544, 17.862], [6.702, 1.058, 15.347], [8.685, 4.05, 21.858], [6.948, 6.904, 23.867], [1.691, 4.049, 21.856], [1.762, 1.206, 19.716], [-0.064, 4.096, 23.812], [3.439, 4.099, 23.813], [5.324, 7.581, 18.823], [9.027, 6.055, 15.569], [3.774, 0.715, 13.981], [8.975, 2.776, 13.478], [7.934, 0.29, 16.748], [8.09, 8.13, 13.03], [0.235, 10.377, 15.507], [9.191, 4.445, 18.109], [5.257, 4.228, 15.771], [3.34, 6.578, 17.56], [10.266, 6.529, 17.815], [9.497, 2.644, 15.692], [4.446, 9.505, 16.467], [6.829, 6.5, 18.688], [7.957, 0.883, 13.877], [3.126, 2.815, 19.656], [3.569, 5.54, 15.19], [5.126, 2.237, 14.692], [6.767, 10.342, 20.008], [9.695, 9.737, 13.719], [9.518, 5.529, 12.643]]}, "notes_on_the_results": {"known_limit": "Where our DFT code holds a lanthanide's 4f shell in the core, it uses pslibrary's PAW files with an added f projector. That projector was set by agreement with VASP, so a repeat in VASP isn't wholly independent. "}, "run_times": ["melt and quench of 2 cells with the learned potential PET-MAD, 64 runs (164 atoms): 3,313 to 5,301 s each on 4 vCPUs (AMD EPYC, Intel Xeon).", "r²SCAN relaxation in our DFT code, 128 runs (164 atoms): 157 to 1,051 s each on 16 vCPUs (AMD EPYC, Intel Xeon).", "HSE06 single point in our DFT code, 4 runs (164 atoms): 526 to 1,251 s each on 16 vCPUs (AMD EPYC, Intel Xeon)."]}